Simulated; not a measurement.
{"material": "amorphous SiO₂/largely crystalline HfO₂ with an oxide layer of 75% Ca and 25% P", "family": "dipole layers between amorphous silica and largely crystalline hafnia", "design": {"dopant": "P", "codopant": "Ca", "share": 75}, "added_cations_1e14_per_cm2": {"Ca": 5.44, "P": 1.81}, "method": "Learned potentials made this structure. NEP89 quenched the two films, and PET-MAD relaxed them, and then, with every mass set to 25 u, melted the middle of the stack at 5000 K, held it at 3200 K for 4.5 ps, cooled it to 1400 K in 9 ps and then to 100 K, and relaxed it. r²SCAN at 500 eV (PAW, Γ point, dipole correction) then relaxed it for up to 12 steps, towards 0.12 eV/Å. Atoms tagged 0 stayed where the potentials put them, and those tagged 2 moved as one body. The undoped stacks' and crystalline oxides' values were calculated beforehand in the DFT code, with the same PAW files. A threshold shift is the vacuum step of a blank, which is the same stack with a layer of HfO₂, less this stack's. In trials with P alone, no chain of bonds joined the silica to the hafnia in 3 of 16 cells. The shift of such a cell is that of two separate faces with the oxide between them, and not of a bonded gate stack.", "check_against_measurements": "This method missed its check: for six elements, differences between mean shifts were 0.32 V off, where 0.25 was allowed and predicting no change gives 0.44. That supports a large change's direction, and not its size. The other quantities are unchecked. No measured shift was compared for Ca. No measured shift was compared for P.", "limits": "There is no silicon channel, gate metal or fixed charge, and the layer was put at the interface by hand. The potentials have no explicit long-range electrostatics. PET-MAD's energies favour large dipoles more than r²SCAN's do, so it probably exaggerates differences between layers. The slab's free faces can set its gap. The melt's height is fixed by an assumed volume for each oxide, which the added thickness mostly repeats.", "note": "This is one small glass. Its step scatters from glass to glass by 0.6 to 1.2 V, depending on the layer, so only the mean of many is a prediction. A state's shares are as the DFT code divides it among the atoms, and another division would give other shares.", "zero_of_the_shifts": "The blank only adds HfO₂ to HfO₂, which should shift nothing, yet its vacuum step lies 0.26 ± 0.05 V from that of the stack with no layer, for an unknown cause. So the zero of these shifts is unsure by about that much, and those from the blank were mostly more negative than the measured ones.", "threshold_shift_of_all_cells_V": {"mean": -0.69, "standard_error": 0.088, "cells": 128, "mean_from_the_stack_with_no_layer": -0.425}, "r2SCAN": {"vacuum_step_hafnia_less_silica_eV": -1.723, "slab_gap_eV": 3.845, "highest_filled_state_shares": {"O": 0.95, "Si": 0.04, "Hf": 0.0, "P": 0.0, "Ca": 0.01}, "lowest_empty_state_shares": {"O": 0.41, "Si": 0.0, "Hf": 0.58, "P": 0.0, "Ca": 0.0}, "threshold_shift_V": 0.707, "largest_force_left_eV_per_angstrom": 0.118, "dopants": {"Ca": {"effective_coordination_number": 4.76, "oxygen_bond_angstrom": 2.35, "share_of_its_oxygens_on_Si": 0.35, "share_of_its_oxygens_on_Hf": 0.5}, "P": {"effective_coordination_number": 3.94, "oxygen_bond_angstrom": 1.541, "share_of_its_oxygens_on_Si": 0.0, "share_of_its_oxygens_on_Hf": 0.62}}, "Si_O_Si_bridges": 45, "oxygens_on_one_Si": 6, "O_O_bonds": 0}, "structure_from_the_learned_potentials": {"cell_angstrom": [10.5, 10.5, 29.0], "elements": "O Si O O O Si Si Si Si O O Si O O O O Si O O O O O O Si O Si O O O O O Si O O O O Si O O Si O O Si O Si Si O O O Si Si Si Si O Si Si O Si O O O Si Si O O O O O O O O O O Hf O O O Hf Hf Hf O O O Hf O O O O Hf Hf Hf Hf O Hf Hf O O O O O Hf Hf O O O Hf Hf Hf O O O O O O O Hf O O O O O O O Hf O O Hf Hf Hf O O Hf O O O O Hf O O O O O O Hf O P Ca O O P O O O Ca O O O Ca Ca Ca O Ca O", "tags": "1001110111111100000110001101011101111010101110000101000111010000011100012222111221212111111121221122212122212222111211122112121221112211221122121111111111111111111", "positions_angstrom": [[2.483, 0.373, 14.714], [4.524, 10.298, 5.868], [1.972, 4.996, 6.414], [3.116, 10.431, 9.779], [2.082, 4.064, 10.635], [1.636, 3.47, 12.04], [3.104, 3.962, 6.984], [8.879, 7.518, 11.992], [6.13, 9.061, 11.037], [1.146, 8.677, 10.082], [8.305, 6.164, 12.752], [1.8, 10.026, 10.642], [2.513, 2.135, 12.606], [7.314, 2.427, 9.98], [4.598, 0.019, 7.506], [3.506, 0.895, 5.205], [0.924, 6.164, 6.88], [7.426, 4.479, 6.261], [9.435, 8.549, 8.578], [1.866, 6.029, 15.241], [7.539, 8.314, 11.335], [1.912, 10.171, 6.81], [0.801, 6.593, 8.449], [9.848, 1.529, 6.212], [9.78, 8.264, 13.057], [7.099, 5.163, 12.356], [3.828, 8.836, 5.644], [8.652, 1.336, 11.992], [4.62, 3.964, 6.317], [1.671, 4.565, 13.199], [3.884, 6.105, 10.572], [0.033, 7.665, 9.431], [3.237, 8.404, 8.163], [6.372, 0.196, 11.334], [5.672, 5.894, 12.563], [3.281, 6.675, 13.1], [1.969, 0.684, 13.252], [7.57, 10.186, 7.462], [7.06, 3.835, 13.286], [2.565, 8.672, 6.688], [0.613, 0.69, 10.644], [9.697, 3.078, 6.619], [10.262, 1.365, 11.846], [4.944, 8.302, 11.857], [4.437, 6.749, 11.963], [2.15, 1.126, 6.088], [9.974, 0.565, 7.526], [9.91, 5.659, 6.496], [6.497, 2.114, 6.848], [3.58, 4.536, 10.079], [7.138, 0.727, 6.278], [7.629, 1.051, 10.738], [8.919, 4.444, 6.967], [8.658, 4.427, 8.586], [4.135, 9.626, 8.791], [7.342, 3.991, 9.477], [5.494, 9.107, 9.525], [2.787, 5.448, 14.062], [6.092, 4.233, 8.464], [2.31, 9.996, 12.196], [2.488, 2.455, 6.984], [8.942, 10.105, 8.344], [6.124, 3.7, 6.92], [1.508, 7.546, 6.206], [8.492, 1.073, 5.433], [7.307, 4.904, 10.773], [8.553, 0.142, 9.799], [9.728, 7.002, 10.662], [3.309, 4.565, 8.45], [6.03, 0.002, 5.332], [0.724, 1.404, 5.355], [4.59, 3.574, 10.849], [3.511, 2.82, 21.977], [5.261, 3.936, 22.258], [0.015, 5.346, 21.776], [5.255, 5.307, 23.727], [8.272, 4.139, 16.142], [6.901, 10.375, 19.303], [6.877, 6.911, 19.871], [7.014, 1.353, 23.368], [7.012, 0.097, 21.786], [0.145, 2.686, 19.156], [1.76, 0.057, 23.74], [6.919, 3.396, 19.385], [7.009, 8.07, 21.969], [5.378, 9.196, 20.215], [1.616, 9.436, 20.118], [3.326, 7.961, 18.546], [3.598, 10.086, 19.665], [3.988, 2.767, 18.698], [0.023, 4.784, 19.623], [1.736, 0.879, 16.511], [3.5, 5.347, 21.777], [0.602, 0.923, 19.792], [8.765, 3.935, 22.261], [8.758, 5.31, 23.728], [5.104, 1.005, 19.346], [5.154, 3.711, 20.207], [8.767, 0.058, 23.738], [5.262, 0.058, 23.741], [5.259, 9.188, 22.268], [3.139, 5.948, 19.668], [3.508, 0.096, 21.784], [1.855, 8.661, 16.486], [0.014, 2.82, 21.979], [3.505, 6.598, 23.362], [1.762, 3.938, 22.265], [10.295, 8.114, 18.945], [0.013, 0.098, 21.78], [0.008, 8.072, 21.972], [5.265, 2.5, 23.788], [1.754, 7.751, 23.792], [2.974, 2.291, 17.033], [6.879, 8.293, 18.35], [2.533, 1.374, 19.579], [3.513, 1.351, 23.368], [1.909, 4.278, 20.212], [5.048, 6.503, 19.994], [10.314, 4.849, 17.639], [1.764, 2.5, 23.795], [5.26, 7.748, 23.79], [0.526, 2.28, 15.889], [8.706, 4.024, 20.209], [7.007, 6.601, 23.357], [3.955, 4.415, 14.522], [7.004, 5.346, 21.772], [6.363, 8.403, 16.397], [8.76, 9.188, 22.264], [0.014, 1.349, 23.368], [0.34, 0.158, 17.984], [3.425, 4.736, 18.166], [8.564, 5.833, 17.21], [7.016, 2.821, 21.974], [8.755, 7.75, 23.789], [5.764, 3.061, 17.764], [1.173, 6.666, 19.407], [1.758, 9.188, 22.265], [3.507, 8.071, 21.978], [5.895, 1.654, 15.124], [6.638, 0.027, 17.125], [1.758, 5.308, 23.738], [8.763, 2.501, 23.795], [8.79, 9.316, 20.001], [0.008, 6.602, 23.362], [0.328, 0.819, 13.268], [6.881, 0.622, 15.639], [4.901, 2.87, 12.89], [7.077, 5.33, 18.547], [9.737, 7.624, 17.096], [3.205, 8.631, 17.16], [3.451, 10.138, 17.544], [7.862, 1.602, 19.132], [0.078, 2.97, 11.926], [5.969, 4.089, 15.759], [6.769, 9.741, 14.903], [8.302, 1.177, 15.601], [7.172, 6.715, 15.961], [1.777, 4.207, 16.562], [0.403, 7.752, 14.942], [9.33, 2.338, 17.35], [4.373, 8.136, 16.276], [8.989, 2.927, 14.268], [9.058, 6.603, 19.43]]}, "structure_after_r2SCAN": {"cell_angstrom": [10.5, 10.5, 29.0], "elements": "O Si O O O Si Si Si Si O O Si O O O O Si O O O O O O Si O Si O O O O O Si O O O O Si O O Si O O Si O Si Si O O O Si Si Si Si O Si Si O Si O O O Si Si O O O O O O O O O O Hf O O O Hf Hf Hf O O O Hf O O O O Hf Hf Hf Hf O Hf Hf O O O O O Hf Hf O O O Hf Hf Hf O O O O O O O Hf O O O O O O O Hf O O Hf Hf Hf O O Hf O O O O Hf O O O O O O Hf O P Ca O O P O O O Ca O O O Ca Ca Ca O Ca O", "tags": "1001110111111100000110001101011101111010101110000101000111010000011100012222111221212111111121221122212122212222111211122112121221112211221122121111111111111111111", "positions_angstrom": [[2.497, 0.729, 14.664], [4.524, 10.298, 5.868], [1.972, 4.996, 6.414], [3.124, 10.445, 9.776], [2.068, 4.332, 10.649], [1.556, 3.646, 11.981], [3.104, 3.962, 6.984], [8.853, 7.604, 11.913], [6.125, 9.138, 10.978], [1.145, 8.721, 10.091], [8.308, 6.249, 12.703], [1.793, 10.084, 10.637], [2.46, 2.321, 12.497], [7.324, 2.503, 10.014], [4.598, 0.019, 7.506], [3.506, 0.895, 5.205], [0.924, 6.164, 6.88], [7.426, 4.479, 6.261], [9.435, 8.549, 8.578], [1.746, 6.457, 14.987], [7.496, 8.33, 11.249], [1.912, 10.171, 6.81], [0.801, 6.593, 8.449], [9.848, 1.529, 6.212], [9.699, 8.466, 12.923], [7.03, 5.34, 12.269], [3.828, 8.836, 5.644], [8.646, 1.384, 11.969], [4.62, 3.964, 6.317], [1.486, 4.709, 13.181], [3.982, 6.25, 10.397], [0.052, 7.687, 9.425], [3.237, 8.404, 8.163], [6.368, 0.252, 11.279], [5.639, 6.124, 12.505], [3.122, 6.835, 12.792], [1.977, 0.876, 13.182], [7.57, 10.186, 7.462], [6.966, 4.05, 13.23], [2.565, 8.672, 6.688], [0.61, 0.75, 10.632], [9.697, 3.078, 6.619], [10.242, 1.449, 11.819], [4.892, 8.471, 11.801], [4.404, 6.913, 11.816], [2.15, 1.126, 6.088], [9.974, 0.565, 7.526], [9.91, 5.659, 6.496], [6.497, 2.114, 6.848], [3.588, 4.666, 10.052], [7.138, 0.727, 6.278], [7.635, 1.103, 10.72], [8.919, 4.444, 6.967], [8.658, 4.427, 8.586], [4.135, 9.626, 8.791], [7.336, 4.043, 9.474], [5.517, 9.123, 9.466], [2.629, 5.723, 13.866], [6.092, 4.233, 8.464], [2.32, 10.129, 12.198], [2.488, 2.455, 6.984], [8.942, 10.105, 8.344], [6.124, 3.7, 6.92], [1.508, 7.546, 6.206], [8.492, 1.073, 5.433], [7.257, 5.05, 10.702], [8.551, 0.185, 9.78], [9.738, 7.025, 10.647], [3.309, 4.565, 8.45], [6.03, 0.002, 5.332], [0.724, 1.404, 5.355], [4.565, 3.719, 10.864], [3.419, 3.486, 21.738], [5.169, 4.603, 22.02], [-0.078, 6.013, 21.538], [5.162, 5.974, 23.489], [8.213, 4.767, 15.943], [6.818, 11.008, 19.052], [6.785, 7.577, 19.651], [6.922, 2.02, 23.129], [6.92, 0.763, 21.547], [0.064, 3.313, 18.883], [1.668, 0.723, 23.501], [6.824, 4.07, 19.139], [6.916, 8.737, 21.73], [5.304, 9.833, 19.982], [1.521, 10.074, 19.886], [3.309, 8.569, 18.382], [3.51, 10.711, 19.443], [3.914, 3.378, 18.449], [-0.073, 5.441, 19.382], [1.635, 1.452, 16.337], [3.407, 6.014, 21.538], [0.49, 1.557, 19.558], [8.673, 4.601, 22.022], [8.666, 5.976, 23.49], [4.994, 1.617, 19.076], [5.061, 4.335, 19.969], [8.674, 0.724, 23.499], [5.17, 0.724, 23.502], [5.167, 9.854, 22.03], [3.06, 6.574, 19.423], [3.416, 0.762, 21.546], [1.729, 9.105, 16.417], [-0.078, 3.486, 21.74], [3.413, 7.265, 23.123], [1.67, 4.604, 22.026], [10.236, 8.772, 18.667], [-0.079, 0.764, 21.542], [-0.085, 8.738, 21.733], [5.173, 3.166, 23.549], [1.662, 8.417, 23.553], [2.868, 2.868, 16.817], [6.769, 8.914, 18.098], [2.423, 1.989, 19.324], [3.421, 2.017, 23.129], [1.809, 4.922, 19.977], [4.972, 7.125, 19.776], [10.219, 5.505, 17.415], [1.672, 3.166, 23.556], [5.167, 8.414, 23.551], [0.412, 2.812, 15.657], [8.623, 4.674, 19.971], [6.914, 7.267, 23.118], [3.824, 4.758, 14.371], [6.912, 6.012, 21.534], [6.253, 8.996, 16.156], [8.667, 9.854, 22.026], [-0.079, 2.015, 23.13], [0.213, 0.724, 17.774], [3.335, 5.351, 17.938], [8.458, 6.481, 16.98], [6.923, 3.488, 21.736], [8.663, 8.416, 23.55], [5.677, 3.702, 17.523], [1.096, 7.323, 19.142], [1.665, 9.854, 22.026], [3.415, 8.737, 21.739], [5.678, 2.148, 14.962], [6.582, 0.618, 16.894], [1.666, 5.974, 23.5], [8.671, 3.167, 23.556], [8.696, 9.977, 19.757], [-0.085, 7.268, 23.123], [0.34, 0.936, 13.239], [6.769, 1.207, 15.41], [4.809, 3.041, 12.917], [6.985, 5.985, 18.326], [9.627, 8.253, 16.838], [3.119, 9.194, 16.987], [3.326, 10.716, 17.322], [7.739, 2.253, 18.884], [0.027, 3.071, 11.826], [5.921, 4.667, 15.486], [6.696, 10.331, 14.669], [8.146, 1.846, 15.334], [7.042, 7.314, 15.723], [1.645, 4.753, 16.415], [0.382, 8.243, 14.769], [9.193, 2.937, 17.124], [4.256, 8.717, 16.064], [9.073, 3.569, 14.079], [8.973, 7.278, 19.183]]}, "run_times": ["melt and quench of 2 cells with the learned potential PET-MAD, 64 runs (163 atoms): 2,156 to 5,299 s each on 4 vCPUs (AMD EPYC, Intel Xeon).", "r²SCAN relaxation, 128 runs (163 atoms): 114 to 1,486 s each on 16 vCPUs (AMD EPYC, Intel Xeon).", "HSE06 single point, 4 runs (163 atoms): 415 to 686 s each on 16 vCPUs (AMD EPYC, Intel Xeon)."]}